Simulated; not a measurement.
{"formula": "LuGa2", "space_group": "Imma", "property": "orbital make-up of the electronic states", "method": {"name": "r²SCAN, with Löwdin's projections of the states", "program": "our DFT code", "known_error": "In our tests on 61 crystals, our DFT code and VASP agreed within 0.05 eV on a centre and 1 point on a share nine times in ten, but another choice of orbitals often changes a share by 10 to 60% of itself, and typically moves a centre by 0.1 eV, or by 0.3 for an early metal's d and 0.7 for a metal's p."}, "notes": ["Our DFT code projects the states on free atoms' orbitals, made orthogonal by Löwdin's method, and our own script averages over energy, so counts and shares are approximate.", "A shell's centre is the mean energy of the middle 80% of its filled states, over all its element's atoms, and its marks are the means around their 10% and 90% points. Its count includes its share of the bonds, so a formally empty shell has one too.", "Energies are from the Fermi level, and states are counted down to −12 eV, or −17 for Lu 5d, Ga 4s and Ga 4p. A shell may have gaps between its marks, so its centre is a mean and needn't be a level. Weight in a distant band can pull a mark far out, and the centre too.", "Densities of states are of both spins, and are converged to about 5%, except beside narrow peaks and in dips. Those at the Fermi level are averaged over about 0.1 eV, so beside a steep edge they take in its tail.", "The rest of the states lies in shells that aren't named, such as most elements' outer s, or in no orbital, as between the atoms. Most metals' empty p shells aren't projected on, so their neighbours' counts and shares take in part of that weight.", "The d shell of Lu is wide enough to take in part of the neighbours' states, so its weight in the filled states and at the Fermi level can be too high.", "r²SCAN puts Lu's filled 4f levels too high, so their centre is too shallow.", "These states are calculated without spin–orbit coupling, which would split Lu 4f."], "structure": {"cell": {"a": 4.152, "b": 6.812, "c": 8.028}, "sites": [["Lu", "4e", 0, 0.25, 0.0609], ["Ga", "8h", 0, 0.0505, 0.6599]], "relaxed_in": "r²SCAN", "starting_structure": "a calculated one from the Materials Project"}, "values": {"filled_shells": {"Lu 5d": {"electrons_per_atom": 2.3, "centre_eV": -2.51, "lower_mark_eV": -7.5, "upper_mark_eV": -0.3}, "Lu 4f": {"electrons_per_atom": 14.0, "centre_eV": -5.01, "lower_mark_eV": -5.1, "upper_mark_eV": -5.0}, "Ga 4s": {"electrons_per_atom": 1.0, "centre_eV": -7.01, "lower_mark_eV": -10.0, "upper_mark_eV": -2.6}, "Ga 4p": {"electrons_per_atom": 2.2, "centre_eV": -3.42, "lower_mark_eV": -8.0, "upper_mark_eV": -0.8}}, "states_at_the_fermi_level_per_eV_per_atom": 0.43, "mean_states_per_eV_per_atom_in_ranges_from_the_fermi_level": {"−1.5 to 0 eV": 0.45, "−0.3 to 0 eV": 0.46, "0 to 0.3 eV": 0.41, "0 to 1.5 eV": 0.33}, "shares_at_the_fermi_level_percent": {"Lu 5d": 60, "Ga 4p": 32, "Ga 4s": 4, "the rest": 4}, "states_at_the_fermi_level_per_eV_per_atom_of_its_element": {"Lu 5d": 0.77, "Lu 4f": 0.002, "Ga 4s": 0.025, "Ga 4p": 0.2}}, "ground_state": {"method": "r²SCAN", "program": "our DFT code", "energy_above_hull_meV_per_atom": 0, "magnetic_order": "none"}, "notes_on_the_results": {"notes": ["Within 1.5 eV of the Fermi level the density of states, per eV and atom and averaged over about 0.1 eV, is highest (0.49) at −0.75 eV. Within 1.5 eV of the Fermi level it is lowest (0.22) at +0.95 eV."]}, "run_times": {"this_property": ["Our DFT code, r²SCAN single point with density of states (6 atoms, 10×10×10 k-mesh, 19×19×19 k-mesh for the density of states): 33 s on 16 vCPUs (AMD EPYC)."]}}